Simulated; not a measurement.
{"formula": "C13H14BrCuN3O6", "space_group": "P-1", "property": "orbital make-up of the electronic states", "method": {"name": "r²SCAN+rVV10, with Löwdin's projections of the states", "program": "our DFT code", "known_error": "In our tests on 61 crystals, our DFT code and VASP agreed within 0.05 eV on a centre and 1 point on a share nine times in ten, but another choice of orbitals often changes a share by 10 to 60% of itself, and typically moves a centre by 0.1 eV, or by 0.3 for an early metal's d and 0.7 for a metal's p."}, "notes": ["Our DFT code projects the states on free atoms' orbitals, made orthogonal by Löwdin's method, and our own script averages over energy, so counts and shares are approximate.", "A shell's centre is the mean energy of the middle 80% of its filled states, over all its element's atoms, and its marks are the means around their 10% and 90% points. Its count includes its share of the bonds, so a formally empty shell has one too.", "Energies are from the valence-band top, and states are counted down to −12 eV. A shell may have gaps between its marks, so its centre is a mean and needn't be a level. Weight in a distant band can pull a mark far out, and the centre too.", "The shares of the highest filled and the lowest empty state are means over any states that are degenerate with them. Those within 0.3 eV can differ, since a flatter band nearby can outweigh that state.", "The rest of the states lies in shells that aren't named, such as most elements' outer s, or in no orbital, as between the atoms. Most metals' empty p shells aren't projected on, so their neighbours' counts and shares take in part of that weight.", "These states are calculated without spin–orbit coupling, which would split Br 4p.", "The remaining notes are on the crystal's structure and ground state.", "Without a U, the gap in r²SCAN+rVV10 of a compound with moments on an open d shell can be several times too narrow.", "r²SCAN+rVV10 can choose the wrong magnetic order, or give one to a crystal that really has none."], "caution": "Some of these results are doubtful; see the notes after them.", "values": {"filled_shells": {"N 2p": {"electrons_per_atom": 3.0, "centre_eV": -6.05, "lower_mark_eV": -9.7, "upper_mark_eV": -1.9}, "H 1s": {"electrons_per_atom": 0.6, "centre_eV": -6.58, "lower_mark_eV": -10.3, "upper_mark_eV": -3.6}, "Cu 3d": {"electrons_per_atom": 9.3, "centre_eV": -2.4, "lower_mark_eV": -4.8, "upper_mark_eV": -1.1}, "C 2p": {"electrons_per_atom": 2.7, "centre_eV": -5.47, "lower_mark_eV": -10.0, "upper_mark_eV": -1.6}, "O 2p": {"electrons_per_atom": 4.7, "centre_eV": -4.24, "lower_mark_eV": -8.6, "upper_mark_eV": -1.5}, "Br 4p": {"electrons_per_atom": 5.0, "centre_eV": -2.68, "lower_mark_eV": -5.7, "upper_mark_eV": -1.3}}, "shares_within_0.3_eV_of_the_valence_band_top_percent": {"C 2p": 38, "O 2p": 23, "Cu 3d": 14, "N 2p": 11, "Br 4p": 8, "H 1s": 2, "the rest": 4}, "shares_within_0.3_eV_of_the_conduction_band_bottom_percent": {"Cu 3d": 57, "N 2p": 15, "O 2p": 14, "C 2p": 3, "H 1s": 2, "the rest": 9}, "shares_of_the_highest_filled_state_percent": {"C 2p": 56, "O 2p": 21, "Br 4p": 11, "N 2p": 5, "Cu 3d": 5, "H 1s": 1, "the rest": 2}, "shares_of_the_lowest_empty_state_percent": {"Cu 3d": 57, "N 2p": 14, "O 2p": 14, "C 2p": 3, "H 1s": 3, "the rest": 9}, "other_spins_edge_below_the_valence_band_top_eV": 0.01, "other_spins_edge_above_the_conduction_band_bottom_eV": 0.53, "top_and_bottom_have_opposite_spins": false}, "structure": {"cell": {"a": 7.538, "b": 8.911, "c": 11.851, "alpha": 107.26, "beta": 103.65, "gamma": 91.65}, "sites": [["N", "2i", 0.0283, 0.3647, 0.3119], ["N", "2i", 0.1757, 0.9289, 0.2455], ["N", "2i", 0.2194, 0.9465, 0.4726], ["H", "2i", -0.0088, 0.7722, 0.4071], ["H", "2i", 0.0532, 0.8354, 0.9404], ["H", "2i", 0.0849, 0.4134, 0.8256], ["H", "2i", 0.1134, 0.3939, 0.0377], ["H", "2i", 0.2022, 0.6995, 0.3968], ["H", "2i", 0.1982, 0.8711, 0.6166], ["H", "2i", 0.2376, 0.0412, 0.1283], ["H", "2i", 0.2327, 0.5536, 0.5838], ["H", "2i", 0.3083, -0.001, 0.8197], ["H", "2i", 0.3139, 0.2781, 0.2874], ["H", "2i", 0.3757, 0.4473, 0.54], ["H", "2i", 0.3721, 0.5493, 0.0425], ["H", "2i", 0.4089, 0.5408, 0.2529], ["H", "2i", 0.4872, 0.6937, 0.623], ["Cu", "2i", 0.3016, 0.092, 0.4], ["C", "2i", 0.0174, 0.315, 0.8411], ["C", "2i", 0.0322, 0.3038, 0.9571], ["C", "2i", 0.06, 0.8247, 0.0297], ["C", "2i", 0.09, 0.8035, 0.259], ["C", "2i", 0.1212, 0.7975, 0.3869], ["C", "2i", 0.1621, 0.9392, 0.1333], ["C", "2i", 0.2508, 0.9658, 0.5882], ["C", "2i", 0.3494, 0.102, 0.6835], ["C", "2i", 0.3701, 0.1003, 0.8046], ["C", "2i", 0.4278, 0.2347, 0.661], ["C", "2i", 0.4511, 0.6457, 0.1194], ["C", "2i", 0.4684, 0.2245, 0.901], ["C", "2i", 0.4722, 0.6405, 0.2367], ["O", "2i", 0.0364, 0.2594, 0.3628], ["O", "2i", 0.0889, 0.5398, 0.6776], ["O", "2i", 0.1383, 0.3743, 0.2482], ["O", "2i", 0.3305, 0.5494, 0.5412], ["O", "2i", 0.4152, 0.2206, 0.3194], ["O", "2i", 0.4138, 0.2466, 0.5522], ["Br", "2i", 0.4971, 0.2236, 0.0644]], "relaxed_in": "r²SCAN+rVV10", "starting_structure": "a measured one from the Crystallography Open Database"}, "ground_state": {"method": "r²SCAN+rVV10", "program": "our DFT code", "energy_above_hull_meV_per_atom": 336, "magnetic_order": "ferromagnetic", "kind_of_order_is_decided_in_this_method": false}, "notes_on_the_results": {"notes": ["What a shell has below the lowest energy that is counted, as in the 2s bands of N, O and F, is left out, so its count can be short. That limit may run through a band here, so the marks and centres of H 1s may depend on it.", "The remaining notes are on the crystal's structure and ground state.", "Its volume ends 7% smaller than in the measured structure from which it began. The calculation leaves out thermal and zero-point expansion.", "The magnetic order is undecided, since the lowest states are too close to rank with confidence."]}, "run_times": {"this_property": ["Our DFT code, r²SCAN+rVV10 single point with density of states (76 atoms, 36 k-points, 280-point k-mesh for the density of states, spin-polarised): 13 min on 16 vCPUs (Intel Xeon)."]}}